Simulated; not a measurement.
{"formula": "Cs6H3ClF2", "space_group": "C2/m", "property": "relaxed structure and formation energy", "method": {"name": "r²SCAN+rVV10", "program": "dft"}, "notes": ["A learned potential took the relaxation's first steps, and DFT finished it. No distortion of lower symmetry was looked for, except any that an order of spins or orbitals brings, so the crystal may be unstable against one.", "The hull is built from a list of measured and predicted phases of these elements, in the same method. Most of those were relaxed by a learned potential and then loosely by DFT, which in a few left the potential's cell as it was.", "The formation energy leaves out zero-point energy, which matters with so much hydrogen.", "A label such as Cs1 counts that element's sites, in the structure's order.", "The formation energy is relative to bcc Cs, H₂ molecules, Cl₂ molecules and F₂ molecules.", "Our list of phases has no other structure of this formula, so none was compared.", "The gap in r²SCAN+rVV10 is typically 20 to 30% too narrow, by our tests."], "values": {"formation_energy_eV_per_atom": -1.479, "energy_above_hull_meV_per_atom": 34, "cohesive_energy_eV_per_atom": 2.71, "band_gap_eV": 3.54, "gap_is_direct": false, "least_direct_gap_eV": 3.63, "density_g_per_cm3": 3.88, "volume_Å3_per_atom": 31.18, "magnetic_order": "none", "dimensions_of_bonding": 3, "is_polar": false, "nearest_neighbours_Å": {"Cs–F": 2.99, "Cs–H": 2.99, "Cs–Cl": 3.31}, "neighbours": {"Cs1": "3 F (1 at 2.99 and 2 at 3.03 Å) and 3 H at 3.21 Å [CsF₃H₃ octahedron, angles 86 to 94°]", "Cs2": "3 H (1 at 3.06 and 2 at 3.29 Å), 2 F at 3.08 Å and 1 Cl at 3.31 Å [CsH₃F₂Cl octahedron, uneven bonds, angles 84 to 93°]", "Cs3": "3 H (2 at 2.99 and 1 at 3.22 Å), 1 F at 3.10 Å and 2 Cl at 3.32 Å [CsH₃FCl₂ octahedron, uneven bonds, angles 83 to 95°]", "H1": "6 Cs (4 at 2.99 and 2 at 3.21 Å)", "H2": "6 Cs at 3.06 to 3.29 Å", "Cl": "6 Cs (2 at 3.31 and 4 at 3.32 Å)", "F": "6 Cs at 2.99 to 3.10 Å"}, "lowest_mixture_of_other_formulas": [{"formula": "CsH", "space_group": "Pm-3m", "share_of_atoms": 0.5, "formation_energy_eV_per_atom": -0.3, "structure_is_from": "the Materials Project"}, {"formula": "CsF", "space_group": "Fm-3m", "share_of_atoms": 0.333, "formation_energy_eV_per_atom": -2.919, "structure_is_from": "the Materials Project"}, {"formula": "CsCl", "space_group": "Pm-3m", "share_of_atoms": 0.167, "formation_energy_eV_per_atom": -2.341, "structure_is_from": "the Materials Project"}], "energy_above_that_mixture_meV_per_atom": 34}, "structure": {"cell": {"a": 19.39, "b": 4.423, "c": 8.968, "beta": 103.34}, "sites": [["Cs", "4i", 0.1699, 0, 0.0729], ["Cs", "4i", 0.1754, 0, 0.6047], ["Cs", "4i", 0.4924, 0, 0.2201], ["H", "2a", 0, 0, 0], ["H", "4i", 0.3372, 0, 0.6713], ["Cl", "2c", 0, 0, 0.5], ["F", "4i", 0.3285, 0, 0.1576]], "relaxed_in": "r²SCAN+rVV10", "before_relaxation": {"source": "a calculated one from the Alexandria database", "space_group": "C2/m", "cell": {"a": 19.922, "b": 4.536, "c": 9.187, "beta": 103.29}, "sites": [["Cs", "4i", 0.1703, 0, 0.0732], ["Cs", "4i", 0.174, 0, 0.6009], ["Cs", "4i", 0.4969, 0, 0.2252], ["H", "2a", 0, 0, 0], ["H", "4i", 0.3338, 0, 0.6721], ["Cl", "2c", 0, 0, 0.5], ["F", "4i", 0.3281, 0, 0.1584]]}}, "notes_on_the_results": {"notes": ["The CsH in the mixture lies 7 meV per atom below a measured form, which is in space group Fm-3m (COD 9008622).", "No moments survive from a start with parallel spins.", "The band gap is indirect, from the zone-boundary point k = (0.5, 0.5, −0.5) to the zone-boundary point k = (1, 0, −0.5). The least direct gap lies at the zone-boundary point k = (1, 0, −0.5). Here k is in the reciprocal axes of the conventional cell."], "on_the_method": {"known_error": "On compounds with a large volume per atom in our tests, it missed measured formation enthalpies by 0.06 eV per atom and volumes by 1.7% on average. Its competing phases and elements may have used any of our builds. Put on one zero, their energies agreed within 0.13 meV per atom in nine of ten, but about one magnetic run in fifty ended in another state."}}, "run_times": {"relaxation_and_ground_state": ["The learned potential PET-MAD, first guess at the structure, which DFT may not use (12 atoms): 14 s on 4 vCPUs (Intel Xeon).", "r²SCAN+rVV10 single point (12 atoms, 24 k-points, spin-polarised): 11 s on 4 vCPUs (Intel Xeon).", "r²SCAN+rVV10 single point (12 atoms, 120 k-points): 4 s on 16 vCPUs (AMD EPYC).", "r²SCAN+rVV10 relaxation (12 atoms, 24 k-points, 5 steps): 7 s on 16 vCPUs (Intel Xeon).", "r²SCAN+rVV10 single point with band energies, 2 runs (12 atoms, 24 k-points): 7 s (bands at 66 k-points) and 8 s (bands at 37 k-points) on 16 vCPUs (Intel Xeon).", "Together these used 8.6 vCPU-minutes."]}}